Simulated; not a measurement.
{"formula": "BaSrSi", "space_group": "Pnma", "property": "band gap under pressure", "method": {"name": "r²SCAN, from cells of slightly less and more volume with the shape and atoms relaxed, at 0 K", "program": "dft", "known_error": "In our tests of r²SCAN on nine mostly stiff crystals without moments, the gap's dE/d ln V was on average 1.0 eV from the measured one and its dE/dP 7 meV per GPa, though a soft crystal's error per GPa can be many times that."}, "caution": "The crystal's structure or ground state is in some doubt; see the notes after the results.", "values": {"gap_slope_with_pressure_meV_per_GPa": -56.3, "gap_slope_with_log_volume_eV": 1.63, "least_direct_gap_slope_with_log_volume_eV": 1.63, "hydrostatic_bulk_modulus_GPa": 29.0}, "structure": {"cell": {"a": 8.598, "b": 5.25, "c": 9.614}, "sites": [["Ba", "4c", 0.0259, 0.25, 0.1754], ["Sr", "4c", 0.1447, 0.25, 0.579], ["Si", "4c", 0.2671, 0.25, 0.8971]], "relaxed_in": "r²SCAN", "starting_structure": "a calculated one from the Alexandria database"}, "ground_state": {"method": "r²SCAN", "program": "dft", "energy_above_hull_meV_per_atom": 0, "band_gap_eV": 0.16, "magnetic_order": "none"}, "notes_on_the_results": {"notes": ["With 1% less and more volume (steps of 0.01 in ln V), and the shape and atoms relaxed, the pressure changes by +0.30 and −0.28 GPa, which is a bulk modulus of 29.0 GPa. Each 1% of volume changes a by 0.40%, b by 0.33% and c by 0.27%.", "The r²SCAN gap changes by −16 meV when squeezed and by +16 meV when stretched, so dE/d ln V is 1.63 eV and dE/dP is −56.3 meV per GPa.", "The gap stays direct, so the least direct gap has nearly the same slope.", "The remaining notes are on the crystal's structure and ground state.", "Learned potentials relaxed some other structures of this formula and put them higher, and DFT didn't calculate them, so one may still be lower.", "In r²SCAN, a gap as narrow as this crystal's is often half the real one, or less."]}, "run_times": {"this_property": ["r²SCAN relaxation in a fixed cell, 6 runs (12 atoms, 90 k-points): from 9 s (2 steps) to 19 s (4 steps) on 16 vCPUs (AMD EPYC), summing to 70 s.", "r²SCAN single point with band energies, 3 runs (12 atoms, 54 k-points): from 12 s (bands at 78 k-points) to 13 s (bands at 87 k-points) on 16 vCPUs (AMD EPYC), summing to 38 s.", "Together these used 29 vCPU-minutes."]}}